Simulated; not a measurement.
{"formula": "Tb4Co2C3", "space_group": "P2/m", "property": "orbital make-up of the electronic states", "method": {"name": "r²SCAN, with Löwdin's projections of the states", "program": "our DFT code", "known_error": "In our tests on 61 crystals, our DFT code and VASP agreed within 0.05 eV on a centre and 1 point on a share nine times in ten, but another choice of orbitals often changes a share by 10 to 60% of itself, and typically moves a centre by 0.1 eV, or by 0.3 for an early metal's d and 0.7 for a metal's p."}, "notes": ["Our DFT code projects the states on free atoms' orbitals, made orthogonal by Löwdin's method, and our own script averages over energy, so counts and shares are approximate.", "A shell's centre is the mean energy of the middle 80% of its filled states, over all its element's atoms, and its marks are the means around their 10% and 90% points. Its count includes its share of the bonds, so a formally empty shell has one too.", "Energies are from the Fermi level, and states are counted down to −12 eV, or −17 for Tb 5d and C 2p. A shell may have gaps between its marks, so its centre is a mean and needn't be a level. Weight in a distant band can pull a mark far out, and the centre too.", "Densities of states are of both spins, and are converged to about 5%, except beside narrow peaks and in dips. Those at the Fermi level are averaged over about 0.1 eV, so beside a steep edge they take in its tail.", "The rest of the states lies in shells that aren't named, such as most elements' outer s, or in no orbital, as between the atoms. Most metals' empty p shells aren't projected on, so their neighbours' counts and shares take in part of that weight.", "The d shell of Tb is wide enough to take in part of the neighbours' states, so its weight in the filled states and at the Fermi level can be too high.", "The remaining notes are on the crystal's structure and ground state.", "Tb is calculated as trivalent, with its 4f electrons held in the core, so their moment and levels are left out. Its PAW file is pslibrary's, regenerated with an added f projector that was set by agreement with VASP.", "r²SCAN can give a metal moments that are too large, or that the real one lacks, and can choose the wrong order."], "values": {"filled_shells": {"Tb 5d": {"electrons_per_atom": 2.0, "centre_eV": null, "lower_mark_eV": null, "upper_mark_eV": -0.5}, "Co 3d": {"electrons_per_atom": 7.7, "centre_eV": -2.31, "lower_mark_eV": -4.5, "upper_mark_eV": -0.8}, "C 2p": {"electrons_per_atom": 3.4, "centre_eV": -2.79, "lower_mark_eV": -4.8, "upper_mark_eV": -1.2}}, "states_at_the_fermi_level_per_eV_per_atom": 0.37, "mean_states_per_eV_per_atom_in_ranges_from_the_fermi_level": {"−1.5 to 0 eV": 0.74, "−0.3 to 0 eV": 0.4, "0 to 0.3 eV": 0.5, "0 to 1.5 eV": 0.57}, "shares_at_the_fermi_level_percent": {"Tb 5d": 53, "Co 3d": 26, "C 2p": 8, "the rest": 14}, "states_at_the_fermi_level_per_eV_per_atom_of_its_element": {"Tb 5d": 0.43, "Co 3d": 0.42, "C 2p": 0.086}}, "structure": {"cell": {"a": 7.131, "b": 3.619, "c": 12.961, "beta": 105.92}, "sites": [["Tb", "2m", 0.1112, 0, 0.2123], ["Tb", "2m", 0.2486, 0, 0.4979], ["Tb", "2m", 0.4036, 0, 0.775], ["Tb", "2n", 0.2394, 0.5, 0.0134], ["Co", "2n", 0.0744, 0.5, 0.6486], ["Co", "2n", 0.4215, 0.5, 0.3547], ["C", "1a", 0, 0, 0], ["C", "1h", 0.5, 0.5, 0.5], ["C", "2m", 0.0744, 0, 0.6464], ["C", "2n", 0.3483, 0.5, 0.2052]], "relaxed_in": "r²SCAN", "starting_structure": "a calculated one from the Open Quantum Materials Database"}, "ground_state": {"method": "r²SCAN", "program": "our DFT code", "energy_above_hull_meV_per_atom": 0, "magnetic_order_without_4f_moments": "ferrimagnetic"}, "notes_on_the_results": {"notes": ["Part of Tb 5d lies far down, among the s bands, which pull its lower mark down to −7.8 eV, and can pull its centre too, which comes out at −2.42 eV, so neither is given as a value.", "Within 1.5 eV of the Fermi level the density of states, per eV and atom and averaged over about 0.1 eV, is highest (1.66) at −1.20 eV. It stays above half of that from −2.98 to −0.98 eV, which reaches beyond those 1.5 eV. Within 1.5 eV of the Fermi level it is lowest (0.34) at −0.10 eV."]}, "run_times": {"this_property": ["Our DFT code, r²SCAN single point with density of states (36 atoms, 5×5×5 k-mesh, 10×10×10 k-mesh for the density of states, spin-polarised): 32 min on 16 vCPUs (AMD EPYC).", "Our DFT code, r²SCAN single point with density of states (36 atoms, 8×8×8 k-mesh, 10×10×10 k-mesh for the density of states, spin-polarised): 64 min on 32 vCPUs (AMD EPYC).", "Together these used 43 vCPU-hours."]}}